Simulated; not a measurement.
{"formula": "C12H36Br2P4Tc", "space_group": "I-42m", "property": "orbital make-up of the electronic states", "method": {"name": "r²SCAN+rVV10, with Löwdin's projections of the states", "program": "our DFT code", "known_error": "In our tests on 61 crystals, our DFT code and VASP agreed within 0.05 eV on a centre and 1 point on a share nine times in ten, but another choice of orbitals often changes a share by 10 to 60% of itself, and typically moves a centre by 0.1 eV, or by 0.3 for an early metal's d and 0.7 for a metal's p."}, "notes": ["Our DFT code projects the states on free atoms' orbitals, made orthogonal by Löwdin's method, and our own script averages over energy, so counts and shares are approximate.", "A shell's centre is the mean energy of the middle 80% of its filled states, over all its element's atoms, and its marks are the means around their 10% and 90% points. Its count includes its share of the bonds, so a formally empty shell has one too.", "Energies are from the valence-band top, and states are counted down to −12 eV, or −17 for C 2p, P 3p and Br 4p. A shell may have gaps between its marks, so its centre is a mean and needn't be a level. Weight in a distant band can pull a mark far out, and the centre too.", "The shares of the highest filled and the lowest empty state are means over any states that are degenerate with them. Those within 0.3 eV can differ, since a flatter band nearby can outweigh that state.", "The rest of the states lies in shells that aren't named, such as most elements' outer s, or in no orbital, as between the atoms. Most metals' empty p shells aren't projected on, so their neighbours' counts and shares take in part of that weight.", "These states are calculated without spin–orbit coupling, which would split Br 4p.", "The remaining notes are on the crystal's structure and ground state.", "Without a U, the gap in r²SCAN+rVV10 of a compound with moments on an open d shell can be several times too narrow.", "r²SCAN+rVV10 can choose the wrong magnetic order, or give one to a crystal that really has none."], "caution": "The crystal's structure or ground state is in some doubt; see the notes after the results.", "structure": {"cell": {"a": 9.357, "c": 11.96}, "sites": [["Tc", "2a", 0, 0, 0], ["C", "8i", 0.2338, 0.2338, 0.4138], ["C", "16j", 0.1262, 0.3347, 0.1164], ["P", "8i", 0.1795, 0.1795, 0.0326], ["H", "8i", 0.1549, 0.1549, 0.441], ["H", "16j", 0.05, 0.4006, 0.0714], ["H", "16j", 0.0754, 0.2965, 0.1928], ["H", "16j", 0.1008, 0.2803, 0.6378], ["H", "16j", 0.1813, 0.3141, 0.3621], ["Br", "4e", 0, 0, 0.2187]], "relaxed_in": "r²SCAN+rVV10", "starting_structure": "a measured one from the Crystallography Open Database"}, "values": {"filled_shells": {"Tc 4d": {"electrons_per_atom": 6.2, "centre_eV": -1.96, "lower_mark_eV": -4.5, "upper_mark_eV": -0.2}, "C 2p": {"electrons_per_atom": 3.6, "centre_eV": null, "lower_mark_eV": null, "upper_mark_eV": -4.4}, "P 3p": {"electrons_per_atom": 2.9, "centre_eV": null, "lower_mark_eV": null, "upper_mark_eV": -2.5}, "H 1s": {"electrons_per_atom": 0.6, "centre_eV": -6.57, "lower_mark_eV": -8.6, "upper_mark_eV": -4.6}, "Br 4p": {"electrons_per_atom": 5.5, "centre_eV": -2.97, "lower_mark_eV": -4.3, "upper_mark_eV": -1.8}}, "shares_within_0.3_eV_of_the_valence_band_top_percent": {"Tc 4d": 71, "Br 4p": 16, "C 2p": 5, "P 3p": 3, "H 1s": 1, "the rest": 4}, "shares_within_0.3_eV_of_the_conduction_band_bottom_percent": {"Tc 4d": 72, "Br 4p": 10, "P 3p": 6, "C 2p": 5, "H 1s": 2, "the rest": 7}, "shares_of_the_highest_filled_state_percent": {"Tc 4d": 72, "Br 4p": 17, "C 2p": 5, "P 3p": 2, "H 1s": 1, "the rest": 4}, "shares_of_the_lowest_empty_state_percent": {"Tc 4d": 69, "Br 4p": 9, "P 3p": 7, "C 2p": 5, "H 1s": 2, "the rest": 8}, "other_spins_edge_below_the_valence_band_top_eV": 0.28, "other_spins_edge_above_the_conduction_band_bottom_eV": 1.27, "top_and_bottom_have_opposite_spins": false}, "ground_state": {"method": "r²SCAN+rVV10", "program": "our DFT code", "energy_above_hull_meV_per_atom": 39, "magnetic_order": "ferromagnetic", "kind_of_order_is_decided_in_this_method": false}, "notes_on_the_results": {"notes": ["Part of C 2p lies far down, among the s bands, which pull its lower mark down to −8.8 eV, and can pull its centre too, which comes out at −6.39 eV, so neither is given as a value.", "Part of P 3p lies far down, among the s bands, which pull its lower mark down to −13.0 eV, and can pull its centre too, which comes out at −5.66 eV, so neither is given as a value.", "The remaining notes are on the crystal's structure and ground state.", "The magnetic order is undecided, since the lowest states are too close to rank with confidence.", "A distortion to a lower symmetry strains the crystal by up to 1.2% and shifts atoms by up to 0.09 Å, which is averaged out in the structure that is given."]}, "run_times": {"this_property": ["Our DFT code, r²SCAN+rVV10 single point with density of states (110 atoms, 48 k-points, 245-point k-mesh for the density of states, spin-polarised): 14 min on 16 vCPUs (AMD EPYC)."]}}